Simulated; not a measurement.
{"material": "I4/mcm Zr₂Ni(110) on Pm-3m YbIn(111)", "family": "joints between two conductors", "design": {"substrate": "YbIn", "film": "Zr2Ni", "fit": 1}, "method": "One abrupt interface between two stoichiometric slabs in vacuum, at 0 K, with the film strained to the substrate. Indices are on the axes of each space group's standard setting. Each crystal was relaxed beforehand in r²SCAN+rVV10 in VASP. The learned potential PET-MAD ranked its faces and endings, and with D3 chose the arrangement, and but for magnetic metals and some other magnets set the film's thinning and inner displacements and each slab's far face, which DFT holds as they are. r²SCAN+rVV10 in our DFT code (PAW, 480 eV, dipole correction) relaxed up to 6 Å on each side of the interface, and the same atoms of each slab alone, for up to three pairs of endings. The values are those of the pair with the highest work of separation less the cost of its two cuts, which is the potential's less what the bare slabs gain in DFT.", "check_against_measurements": {"summary": "The works were compared with published values for 30 pairs. The 6 pairs of solid elements, whose values rest on estimated surface energies, were 0.27 J/m² off (root mean square), but the 24 of a metal on a carbide, nitride or boride, mostly measured as liquid drops and then raised by 28% (the median by which the solid metals' calculated surface energies exceed their liquids' measured surface tensions), were 1.3 J/m² too high on average, and their differences hardly beat predicting none (1.15 against 1.26 J/m²). The work functions of 41 faces, nearly all of elements, were 0.31 eV off, and 0.11 eV too low on average. Works between other compounds, and the distance, are unchecked. About a fifth of the library was added after this comparison: most of its magnets, ordered alloys and semimetals, every crystal of over 24 atoms, and those with Pr, Nd or a noble gas.", "properties": {"work of separation": {"bar": "missed, with an error in a change of 1.18 J/m², against a bar of 0.45 and 1.44 for predicting no change", "least_change_taken_as_resolved": "1.45 J/m²"}, "contact potential": {"bar": "missed, with an error in a change of 0.41 eV, against a bar of 0.30 and 0.82 for predicting no change", "least_change_taken_as_resolved": "0.45 eV"}}}, "warnings": ["Nothing tests how far the two crystals would react in time, or whether this interface could be grown. Other faces, endings or oxygen contents can give very different values."], "substrate": {"formula": "YbIn", "space_group": "Pm-3m", "lattice_lengths_A": [3.741, 3.741, 3.741], "face": "(111)", "cells_in_the_ending": 1, "outer_planes_before_relaxing": "In, Yb at 1.1 Å, In at 2.2 Å", "on_the_relaxed_bare_face": "each element's outermost atom lies at a depth of 0.0 Å for In and 0.9 Å for Yb", "bare_work_function_eV": 4.28}, "film": {"formula": "Zr2Ni", "space_group": "I4/mcm", "lattice_lengths_A": [6.451, 6.451, 5.235], "face": "(110)", "cells_in_the_ending": 1, "outer_planes_before_relaxing": "Zr, Ni₂ at 0.8 Å, Zr at 1.6 Å", "on_the_relaxed_bare_face": "each element's outermost atom lies at a depth of 0.0 Å for Zr and 0.6 Å for Ni", "note": "The lattice lengths are the unstrained crystal's, and the bare levels the strained film's.", "bare_work_function_eV": 3.62}, "fit": "1 cell of Zr₂Ni(110) on 1 of YbIn(111), with [1-11] along [10-1], in 24.2 Å² and 30 atoms; the film is strained by +1.1% and +0.4% in the plane and −0.7% along its normal", "values": {"work_of_separation_J_per_m2": 3.25, "shortest_distance_across_A": 2.6, "contact_potential_eV": -0.66}, "standard_errors": {}, "definitions": {"work_of_separation_J_per_m2": "The energy to part the interface into two relaxed slabs, with the film still strained.", "shortest_distance_across_A": "The shortest distance between an atom of the substrate and one of the film.", "contact_potential_eV": "The film's work function less the substrate's, on the bare faces that join."}, "search": ["the learned potential PET-MAD, with D3's dispersion, relaxed 32 placings of 4 pairs of endings, and has a work of separation of 3.23 J/m² for this one", "YbIn ends, before relaxing and in one cell of its face, in In, Yb at 1.1 Å, In at 2.2 Å", "Zr₂Ni ends, before relaxing and in one cell of its face, in Zr, Ni₂ at 0.8 Å, Zr at 1.6 Å", "the potential has no spin, and was given Ca in place of Yb"], "other_endings": ["in the same DFT with Zr₂Ni ending in Zr₂, Zr at 1.5 Å, Ni₂ at 2.3 Å, which ranks 0.34 J/m² behind: contact potential −0.77 eV and work of separation 2.91 J/m², with a bare work function of 3.51 eV for Zr₂Ni and Zr–In nearest across (its joined cell's furthest atom, of Zr, moved 0.33 Å)", "in the same DFT with YbIn ending in Yb, In at 1.1 Å, Yb at 2.2 Å, which ranks 0.66 J/m² behind: contact potential +1.05 eV and work of separation 2.59 J/m², with a bare work function of 2.57 eV for YbIn and Ni–In nearest across (its joined cell's furthest atom, of In, moved 1.02 Å)"], "bonding": "shortest distance across 2.60 Å (Ni–In, the film's atom first); contacts within 1.17 times their covalent radii and 0.7 Å of both atoms' shortest: Ni–In 8.3 per nm² at 2.60–2.61 Å, Ni–Yb 8.3 per nm² at 3.03 Å, Zr–In 16.5 per nm² at 3.12–3.22 Å, Zr–Yb 12.4 per nm² at 3.51–3.63 Å", "structure": {"cell_A": [[5.29, 0.0, 0.0], [-2.645, 4.582, 0.0], [0.0, 0.0, 38.4]], "symbols": "Yb In Yb In Yb In Yb In Yb In Yb In Zr Zr Zr Ni Ni Zr Zr Zr Zr Ni Ni Zr Zr Zr Zr Ni Ni Zr", "substrate_atoms": 12, "positions_from_the_learned_potential_A": [[5.29, 0.0, 6.6], [-0.0, 3.06, 7.72], [2.64, 1.53, 8.82], [0.0, 0.0, 9.9], [-0.0, 3.05, 11.06], [2.65, 1.53, 12.17], [-0.0, 0.0, 13.25], [0.0, 3.05, 14.43], [2.65, 1.53, 15.41], [0.01, 0.01, 16.57], [-0.0, 3.05, 17.81], [2.67, 1.54, 18.6], [1.06, 0.62, 31.79], [1.23, 3.77, 31.8], [3.79, 2.19, 30.65], [-0.18, 4.47, 29.72], [1.15, 2.19, 29.72], [2.47, 4.47, 28.95], [-0.2, 2.93, 27.45], [2.49, 1.43, 27.45], [2.47, 4.47, 25.94], [1.15, 2.18, 25.17], [-0.17, 4.47, 25.17], [3.79, 2.18, 24.41], [1.13, 0.64, 22.86], [1.16, 3.72, 22.88], [3.78, 2.18, 21.41], [-0.13, 4.43, 20.61], [1.13, 2.25, 20.61], [2.59, 4.55, 19.76]], "relaxed_positions_A": [[5.29, 0.0, 6.6], [-0.0, 3.06, 7.72], [2.64, 1.53, 8.82], [0.0, 0.0, 9.9], [-0.0, 3.05, 11.06], [2.65, 1.53, 12.17], [0.0, 0.0, 13.25], [0.0, 3.05, 14.4], [2.64, 1.53, 15.38], [-0.0, 0.01, 16.52], [-0.0, 3.05, 17.81], [2.67, 1.53, 18.52], [1.04, 0.6, 31.68], [1.22, 3.75, 31.69], [3.78, 2.17, 30.54], [-0.19, 4.46, 29.61], [1.14, 2.17, 29.61], [2.46, 4.46, 28.83], [-0.21, 2.92, 27.34], [2.48, 1.41, 27.34], [2.46, 4.45, 25.83], [1.14, 2.16, 25.06], [-0.18, 4.45, 25.06], [3.79, 2.17, 24.32], [1.14, 0.64, 22.79], [1.17, 3.71, 22.79], [3.84, 2.2, 21.34], [-0.13, 4.43, 20.5], [1.13, 2.24, 20.5], [2.57, 4.53, 19.69]], "largest_force_eV_per_A": 0.026}, "run_times": ["structure search with the learned potential PET-MAD and D3 (30 atoms): 84 s on 16 vCPUs (Intel Xeon).", "r²SCAN+rVV10 relaxation of a slab in our DFT code, 5 runs (12 to 30 atoms): 71 to 463 s each on 16 vCPUs (AMD EPYC).", "r²SCAN+rVV10 single point of a slab in our DFT code, 5 runs (12 to 30 atoms): 90 to 384 s each on 16 vCPUs (AMD EPYC, Intel Xeon).", "r²SCAN+rVV10 relaxation of a slab in our DFT code, 2 runs (18 atoms): 25 to 39 s each on 16 vCPUs (AMD EPYC, Intel Xeon).", "r²SCAN+rVV10 single point of a slab in our DFT code, 2 runs (18 atoms): 25 to 33 s each on 16 vCPUs (AMD EPYC)."]}